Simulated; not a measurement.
{"formula": "Ba2TaMoO6", "space_group": "Fm-3m", "property": "surface energy and band edges", "of": {"face": "(1 1 1)", "termination": "half a plane of Mo, with BaO3 at 1.22 Å beneath it as cut"}, "method": {"name": "r²SCAN+U (U = 2.7 eV on Mo) on a slab, with HSE06 for the band edges that are marked so", "program": "dft"}, "notes": ["Those differ slightly, which adds to the error of any difference between the runs, and can by itself fail a check.", "The cut leaves half of one plane on each side, and a face that ends in a whole plane can have very different values.", "With a U, the d or f electrons at a face may have several states, and no other was sought.", "The slab is bare and stoichiometric. A learned potential (PET-OMat) chose its cut and starting positions, from which r²SCAN+U relaxed it, with its middle held.", "The values leave out spin–orbit coupling.", "The remaining notes are on the crystal's structure and ground state.", "The gap in r²SCAN+U may be too narrow, but a U on Mo or W can also open a gap in a crystal that is really a metal.", "r²SCAN+U can choose the wrong magnetic order, or give one to a crystal that really has none."], "caution": "Some of these results are doubtful; see the notes after them.", "structure": {"cell": {"a": 8.233}, "sites": [["Ba", "8c", 0.25, 0.25, 0.25], ["Ta", "4a", 0, 0, 0], ["Mo", "4b", 0.5, 0.5, 0.5], ["O", "24e", 0.242, 0, 0]], "relaxed_in": "r²SCAN+U (U = 2.7 eV on Mo)", "starting_structure": "a calculated one from the Alexandria database", "slab": {"atoms": 100, "thickness_A": 23.8, "surface_cell": {"a": 5.82, "b": 10.08, "gamma": 90.0}}}, "values": {"surface_energy_J_per_m2": null, "ionisation_energy_eV": null, "electron_affinity_eV": null}, "ground_state": {"method": "r²SCAN+U", "program": "dft", "energy_above_hull_meV_per_atom": 0, "magnetic_order": "antiferromagnetic"}, "notes_on_the_results": {"notes": ["The slab, or the cell that it's set against, may not have kept the crystal's state of spins and orbitals. So its figures are unreliable, and none is given as a value.", "The cut breaks 20.4 Ba–O (2.91 Å) and 10.2 Mo–O (2.12 to 2.13 Å) bonds per nm², for the two new faces together.", "The remaining notes are on the crystal's structure and ground state.", "The lowest calculated mixture of competing phases rests on the fitted energy of Mo, with which that metal's compounds are usually off by 0.1 eV for each of its atoms, and seldom by over 0.3. Alloys and other metal-rich compounds of Mo are left out in r²SCAN+U, and one of them might lower the mixture."], "on_the_method": {"known_error": "None applies, since it gives no value."}}, "run_times": {"this_property": ["The learned potential PET-OMat, first guess at the structure, which DFT may not use (20 atoms): 9 s on 4 vCPUs (AMD EPYC).", "The learned potential PET-OMat, screening and relaxations of candidate slabs, 4 runs: from 96 s (at most 96 atoms, 1 face) to 7.5 min (at most 200 atoms, 2 faces) on 16 vCPUs (AMD EPYC), summing to 14 min.", "r²SCAN+U single point, 12 runs (spin-polarised): from 25 s (40 atoms, 6 k-points, cell with vacuum) to 15 min (100 atoms, 60 k-points, cell with vacuum) on 16 vCPUs (AMD EPYC), summing to 32 min.", "r²SCAN+U single point, 4 runs (spin-polarised): from 19 s (20 atoms, 48 k-points) to 52 s (40 atoms, 9 k-points, cell with vacuum) on 4 vCPUs (AMD EPYC), summing to 2.0 min.", "r²SCAN+U relaxation in a fixed cell, 6 runs (spin-polarised, cell with vacuum): from 35 s (40 atoms, 9 k-points, 4 steps) to 9.2 min (100 atoms, 6 k-points, 14 steps) on 16 vCPUs (AMD EPYC), summing to 16 min.", "r²SCAN+U single point with band energies, 3 runs (spin-polarised, cell with vacuum): from 91 s (60 atoms, 16 k-points, bands at 17 k-points) to 8.8 min (100 atoms, 8 k-points, bands at 18 k-points) on 16 vCPUs (AMD EPYC), summing to 12 min.", "r²SCAN+U single point with band energies (20 atoms, 32 k-points, bands at 1 k-point, spin-polarised): 18 s on 4 vCPUs (AMD EPYC).", "HSE06 single point (20 atoms, 32 k-points, spin-polarised): 22 s on 16 vCPUs (AMD EPYC).", "PBEsol+U single point (20 atoms, 8 k-points, spin-polarised): 6 s on 4 vCPUs (AMD EPYC).", "HSE06 single point (20 atoms, 32 k-points, spin-polarised): 63 s on 16 vCPUs (AMD EPYC).", "HSE06 single point, 3 runs (spin-polarised, cell with vacuum): from 2.0 min (40 atoms, 9 k-points) to 12 min (60 atoms, 6 k-points) on 16 vCPUs (AMD EPYC), summing to 16 min.", "Together these used 25 vCPU-hours.", "These runs were for 4 cuts of its faces together."]}}